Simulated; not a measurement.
{"formula": "Cu2NiO4", "space_group": "C2/c", "property": "altermagnetism and spin splitting", "method": {"name": "r²SCAN+U (U = 3 eV on Cu and 2.4 eV on Ni)", "program": "dft", "known_error": "Its classing of a given order agreed with a second analysis for all 137 antiferromagnets in our tests, so it is as sure as the calculated order and structure."}, "notes": ["These values belong to the calculated collinear order, which may well not be the real one, and another order would have others.", "The remaining notes are on the crystal's structure and ground state.", "In our tests on oxides of divalent Mn or Ni, the gap in r²SCAN with a U was mostly too narrow, by up to 1.8 eV.", "r²SCAN+U can choose the wrong magnetic order, or give one to a crystal that really has none."], "values": {"is_altermagnet": false, "largest_spin_moment_within_a_sphere_μB": 1.68}, "structure": {"cell": {"a": 7.344, "b": 9.612, "c": 5.283, "beta": 133.24}, "sites": [["Cu", "4a", 0, 0, 0], ["Cu", "4c", 0.25, 0.25, 0], ["Ni", "4e", 0, 0.4186, 0.25], ["O", "8f", 0.178, 0.1622, 0.6349], ["O", "8f", 0.1987, 0.4171, 0.7768]], "relaxed_in": "r²SCAN+U (U = 3 eV on Cu and 2.4 eV on Ni)", "starting_structure": "a calculated one from the Materials Project"}, "ground_state": {"method": "r²SCAN+U", "program": "dft", "energy_above_hull_meV_per_atom": 143, "magnetic_order": "antiferromagnetic"}, "notes_on_the_results": {"notes": ["In the calculated order, spins are opposed in all of the Ni–Ni pairs at 3.07 Å and in half at 4.20 Å. The real crystal's pattern can be another.", "It isn't an altermagnet, since a translation takes one spin's atoms to the other's, which makes the two spins' bands the same at every k-point. None of the orders that were searched is one."]}}